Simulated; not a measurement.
{"formula": "FeSO3", "space_group": "Pnma", "property": "refractive index and optical absorption", "method": {"name": "r²SCAN+U by independent particles, moved to HSE06's gap, without excitons, local fields, phonons or spin–orbit coupling", "program": "dft", "known_error": "We have no test on magnets, and in our tests on 54 other crystals with direct gaps over 1.2 eV, it missed the refractive index measured below the gap by 3% on average."}, "notes": ["In a magnet one shift for all transitions is crude, and those within an ion's own shell, which colour many such crystals, are missing.", "The onsets share the error of HSE06's gap. In our tests on 44 magnetic insulators of 3d metals, HSE06 missed the measured gap, mostly an edge of absorption, by 0.7 eV on average, and was usually too wide.", "The remaining notes are on the crystal's structure and ground state.", "In our tests on oxides, the gap in r²SCAN with a U missed measured ones by 0.5 eV on average, and was about as often too wide as too narrow.", "r²SCAN+U can choose the wrong magnetic order, or give one to a crystal that really has none."], "caution": "The crystal's structure or ground state is in some doubt; see the notes after the results.", "structure": {"cell": {"a": 6.104, "b": 7.612, "c": 4.868}, "sites": [["Fe", "4a", 0, 0, 0], ["S", "4c", 0.0568, 0.25, 0.4815], ["O", "4c", 0.0813, 0.25, 0.7983], ["O", "8d", 0.1897, 0.0883, 0.3837]], "relaxed_in": "r²SCAN+U (U = 2.5 eV on Fe)", "starting_structure": "a calculated one from the Open Quantum Materials Database"}, "values": {"refractive_index_at_long_wavelengths": 1.9, "electronic_permittivity": 3.62, "refractive_index_at_589_nm": 1.94, "refractive_index_at_589_nm_by_polarisation": {"along a": 1.86, "along b": 2.0, "along c": 1.96}, "birefringence_at_long_wavelengths": 0.132, "birefringence_at_589_nm": 0.138, "abbe_number": 37, "onset_of_direct_absorption_at_1_per_μm_eV": 4.22, "onset_above_band_gap_eV": 0.26, "onset_of_direct_absorption_at_10_per_μm_eV": 5.3, "direct_absorption_at_589_nm_per_μm": 0, "efficiency_of_an_ideal_solar_cell_0.5_μm_thick_by_direct_absorption_percent": 0.0}, "ground_state": {"method": "r²SCAN+U", "program": "dft", "energy_above_hull_meV_per_atom": 105, "magnetic_order": "antiferromagnetic"}, "notes_on_the_results": {"notes": ["Every transition is moved up by 0.74 eV, which makes the least direct gap 4.13 eV, as in HSE06. The band gap in HSE06 is 3.96 eV, and without phonons nothing is absorbed between the two.", "The transition across r²SCAN+U's least direct gap, at Γ, is forbidden or nearly so: its Kane energy 2|p|²/m is under 0.01 eV. No transition at that point up to 3.0 eV higher has a mean Kane energy of 1 eV.", "The polarisations' onsets lie close together: their spread, from where one reaches 1 per μm to where all do, is 0.07 eV.", "Up to 11 eV, the mean ε₂, smoothed by 0.1 eV, has peaks of 0.57 at 4.9 eV, 1.3 at 5.4 eV, 4.0 at 7.4 eV and 3.5 at 9.1 eV.", "The remaining notes are on the crystal's structure and ground state.", "Another structure of this formula, a measured one (COD 2106264) in space group R-3, lies 20 meV per atom below the crystal."]}, "run_times": {"this_property": ["HSE06 single point with band energies (20 atoms, 24 k-points, bands at 4 k-points, spin-polarised): 53 s on 16 vCPUs (AMD EPYC).", "r²SCAN+U single point with independent-particle optics (20 atoms, 160 k-points, 80-point k-mesh for the optics, 153 bands, k·p interpolation between the k-points, spin-polarised): 40 s on 16 vCPUs (AMD EPYC).", "r²SCAN+U single point with independent-particle optics (20 atoms, 160 k-points, 1 k-point for the optics, 50 empty bands, spin-polarised): 48 s on 16 vCPUs (AMD EPYC).", "Together these used 38 vCPU-minutes."]}}